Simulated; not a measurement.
{"formula": "VOI", "space_group": "Pmmn", "property": "Bader charges", "method": {"name": "r²SCAN+U+rVV10 (U = 1 eV on V), with Bader's analysis of the density", "program": "our DFT code", "known_error": "In our tests on over 100 crystals, our DFT code's and VASP's mean charges of an element differed by 0.01 e in the median, and by about 0.3 e at most, in perchlorates, where our DFT code's match a calculation with all the electrons."}, "notes": ["A Bader charge is not an oxidation state: in a salt it's usually smaller, and in an alloy it also counts how the atoms share the space.", "Our own script averages the atoms' charges, and gives any maximum of the density on a bond between two like atoms of a non-metal or metalloid to those atoms.", "The values leave out spin–orbit coupling.", "The remaining notes are on the crystal's structure and ground state.", "In our tests on oxides, the gap in r²SCAN with a U missed measured ones by 0.5 eV on average, and was about as often too wide as too narrow.", "r²SCAN+U+rVV10 can choose the wrong magnetic order, or give one to a crystal that really has none."], "values": {"mean_charges_e": {"V": 1.79, "O": -1.3, "I": -0.49}, "mean_basin_volumes_Å3": {"V": 9.4, "O": 12.6, "I": 40.1}}, "structure": {"origin_choice": 2, "cell": {"a": 3.594, "b": 3.81, "c": 9.055}, "sites": [["V", "2a", 0.25, 0.25, 0.0931], ["O", "2b", 0.25, 0.75, 0.0355], ["I", "2b", 0.25, 0.75, 0.6797]], "relaxed_in": "r²SCAN+U+rVV10 (U = 1 eV on V)", "starting_structure": "a calculated one from the Open Quantum Materials Database"}, "ground_state": {"method": "r²SCAN+U+rVV10", "program": "our DFT code", "energy_above_hull_meV_per_atom": 72, "magnetic_order": "antiferromagnetic"}, "run_times": {"this_property": ["Our DFT code, r²SCAN+U+rVV10 single point with Bader charges (12 atoms, 168 k-points, spin-polarised): 24 s on 16 vCPUs (Intel Xeon)."]}}